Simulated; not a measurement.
{"formula": "Cs2OsCl6", "space_group": "Fm-3m", "property": "electric field gradients and quadrupole couplings", "method": {"name": "r²SCAN+rVV10", "program": "dft", "known_error": "In our tests on 74 crystals, none a known magnet or with a U, 83 quadrupole couplings lay typically 10% from the measured ones, but small ones can be far off, and in four salts with nearly degenerate d orbitals Fe's Mössbauer splittings were mostly 1.6 to 3 times too large."}, "notes": ["The gradients are for atoms at rest. Vzz is the tensor's principal value of largest size. A coupling is the size of eQVzz/h, for the isotope's tabulated quadrupole moment Q (Stone, IAEA, INDC(NDS)-0833, 2021).", "Spin–orbit coupling is left out, which can move the gradients at and beside Os. In our tests it moved some heavy elements' by next to nothing, and Bi's in Bi₂Se₃ by over half.", "The gradients are those of the magnetic state, whose order, uneven filling of the orbitals or slight distortion can give a site a gradient or an asymmetry that the structure's symmetry forbids. Where it makes a site's atoms differ, the largest is given. An NQR line leaves out the hyperfine field of that order, which would split it.", "The remaining notes are on the crystal's structure and ground state.", "The ground state's two gaps alone don't show whether spin–orbit coupling has inverted the bands.", "Without a U, the gap in r²SCAN+rVV10 of a compound with moments on an open d shell can be several times too narrow.", "With spin–orbit coupling a gap in r²SCAN+rVV10 is usually too narrow, unless the bands are inverted, so it needn't be nearer the real one than the gap without.", "The magnetic orders were compared without spin–orbit coupling, which is strong on Os, and can change which is lowest.", "r²SCAN+rVV10 can choose the wrong magnetic order, or give one to a crystal that really has none."], "caution": "The crystal's structure or ground state is in some doubt; see the notes after the results.", "structure": {"cell": {"a": 10.124}, "sites": [["Cs", "8c", 0.25, 0.25, 0.25], ["Os", "4a", 0, 0, 0], ["Cl", "24e", 0.2317, 0, 0]], "relaxed_in": "r²SCAN+rVV10", "starting_structure": "a calculated one, made by putting other elements into a structure from the Materials Project or the Crystallography Open Database and relaxing it with the learned potential PET-OMat"}, "values": {"sites": {"Cs": {"Vzz_1e21_V_per_m2": -1.24, "asymmetry": 0.0, "isotope": "133Cs", "quadrupole_coupling_size_MHz": 0.103, "highest_NQR_line_MHz": 0.022}, "Os": {"Vzz_1e21_V_per_m2": null}, "Cl": {"Vzz_1e21_V_per_m2": 17.5, "asymmetry": 0.2, "Vzz_axis": "along ⟨100⟩ (towards a neighbouring Os)", "isotope": "35Cl", "quadrupole_coupling_size_MHz": 34.5, "highest_NQR_line_MHz": 17.4}}}, "ground_state": {"method": "r²SCAN+rVV10", "program": "dft", "energy_above_hull_meV_per_atom": 0, "magnetic_order": "ferromagnetic", "kind_of_order_is_decided_in_this_method": false}, "notes_on_the_results": {"notes": ["In 10²¹ V/m², Vzz comes out as −38.1 (asymmetry 0.00) at Os. That isn't given as a value, since this run lacks the harder PAW data that we use for that element.", "By Löwdin's projections, Cl's p orbital along the axis of Vzz holds 1.61 electrons, and the two across it 1.86 each on average. These counts move charge from anions to cations, so they compare only between sites with like neighbours, and to about 0.03 electron. In our tests such counts followed large changes of a gradient, but not always those of about 10%.", "The remaining notes are on the crystal's structure and ground state.", "A distortion to a lower symmetry strains the crystal by up to 0.2%, which is averaged out in the structure that is given.", "By the formula's charges, its Os has four 5d electrons, and in an octahedron spin–orbit coupling usually leaves such an ion with no moment (J = 0). So the real crystal may well have no moments on Os, and no order of them. In our tests K₂OsBr₆ and Ba₂YIrO₆ kept their moments even with the coupling, though both are really non-magnetic (Warzanowski et al., doi:10.1103/PhysRevB.108.125120, 2023; and Hammerath et al., arXiv:1707.06027, 2017)."]}, "run_times": {"this_property": ["r²SCAN+rVV10 single point with electric field gradients (9 atoms, 196 k-points, spin-polarised): 27 s on 16 vCPUs (Intel Xeon).", "r²SCAN+rVV10 single point (9 atoms, 196 k-points, spin-polarised): 21 s on 16 vCPUs (Intel Xeon).", "Together these used 13 vCPU-minutes."]}}